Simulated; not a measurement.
{"formula": "Rb3K3SnI8", "space_group": "R-3m", "property": "Bader charges", "method": {"name": "r²SCAN+rVV10, with Bader's analysis of the density", "program": "our DFT code", "known_error": "In our tests on over 100 crystals, our DFT code's and VASP's mean charges of an element differed by 0.01 e in the median, and by about 0.3 e at most, in perchlorates, where our DFT code's match a calculation with all the electrons."}, "notes": ["Sites are numbered by element in the order of the structure's list, and are given only where an element's atoms differ by 0.05 e or more.", "A Bader charge is not an oxidation state: in a salt it's usually smaller, and in an alloy it also counts how the atoms share the space.", "Our own script averages the atoms' charges, and gives any maximum of the density on a bond between two like atoms of a non-metal or metalloid to those atoms.", "The values leave out spin–orbit coupling.", "The remaining notes are on the crystal's structure and ground state.", "The gap of a halide in r²SCAN+rVV10 is typically 25 to 35% too narrow, by our tests.", "With spin–orbit coupling a gap in r²SCAN+rVV10 is usually too narrow, so it needn't be nearer the real one than the gap without."], "values": {"mean_charges_e": {"Rb": 0.82, "K": 0.83, "Sn": 1.0, "I": -0.74}, "charges_of_unlike_sites_e": {"I1": -0.82, "I2": -0.72}, "mean_basin_volumes_Å3": {"Rb": 30.3, "K": 23.1, "Sn": 25.9, "I": 59.2}}, "structure": {"cell": {"a": 9.942, "c": 25.088}, "sites": [["Rb", "9d", 0.5, 0, 0.5], ["K", "9e", 0.5, 0, 0], ["Sn", "3a", 0, 0, 0], ["I", "6c", 0, 0, 0.2541], ["I", "18h", 0.1535, 0.8465, 0.0729]], "relaxed_in": "r²SCAN+rVV10", "starting_structure": "a calculated one from the Alexandria database"}, "ground_state": {"method": "r²SCAN+rVV10", "program": "our DFT code", "energy_above_hull_meV_per_atom": 21, "magnetic_order": "none"}, "notes_on_the_results": {"notes": ["The basins leave out 8% of the cell, where the density is under 0.001 electrons per bohr³."]}, "run_times": {"this_property": ["Our DFT code, r²SCAN+rVV10 single point with Bader charges (15 atoms, 4×4×4 k-mesh): 89 s on 4 vCPUs (Intel Xeon)."]}}